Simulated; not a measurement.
{"material": "amorphous Zr₆₆Ti₃₄ oxide", "nominal_atomic_percent": {"O": 66.67, "Ti": 11.33, "Zr": 22.0}, "how_its_cells_were_made": "The learned potential PET-MAD-S 1.6 cooled 6 melts of about 100 atoms (starting temperature 3600 to 4100 K) at 79 to 89 K/ps, with its pressure corrected to DFT's, to 45% of their starting temperature, and then to 300 K in a few ps. VASP, in r²SCAN+rVV10 without spin, then relaxed each glass's atoms and volume at 0 K. Springs kept the hot anions from pairing. So fast a quench leaves more disorder than a real glass has, and the composition may really crystallise or unmix.", "cell": "Number 3 of 6. One cell's values scatter about the glass's.", "atoms_in_the_cell": {"O": 66, "Ti": 11, "Zr": 22}, "structure": {"method": "A learned potential's quench, last relaxed in r²SCAN+rVV10 by our DFT code.", "cubic_cell_side_angstrom": 10.585, "positions_angstrom": {"O": [[8.86, 3.34, 7.58], [4.12, 0.93, 6.15], [2.37, 6.85, 3.01], [7.83, 3.63, 5.22], [1.11, 4.97, 1.69], [1.82, 5.96, 5.65], [9.24, 6.31, 10.06], [9.9, 1.3, 4.35], [6.91, 0.71, 4.57], [0.08, 3.89, 9.58], [10.27, 6.73, 3.48], [4.49, 6.19, 5.35], [7.7, 6.55, 3.25], [0.04, 8.09, 5.79], [7.65, 5.27, 8.53], [2.61, 4.46, 3.78], [1.12, 9.99, 3.63], [2.83, 1.26, 8.37], [5.85, 7.26, 8.63], [5.6, 9.01, 0.25], [6.51, 6.33, 0.5], [3.44, 7.3, 7.9], [6.65, 1.65, 7.16], [2.78, 3.73, 0.2], [2.97, 3.72, 6.95], [6.99, 6.65, 6.03], [5.97, 4.08, 6.93], [0.76, 10.17, 1.02], [3.37, 6.35, 0.3], [2.13, 1.83, 4.84], [10.03, 2.76, 1.56], [0.45, 6.9, 8.29], [3.58, 9.12, 3.11], [3.6, 0.93, 0.53], [9.34, 5.62, 6.33], [6.4, 3.74, 0.21], [8.99, 9.12, 3.72], [0.06, 4.1, 4.39], [3.01, 9.0, 0.66], [8.27, 2.2, 9.86], [8.33, 8.26, 0.52], [3.35, 8.51, 5.64], [0.55, 2.36, 7.05], [4.47, 3.35, 4.73], [6.57, 9.69, 2.38], [4.09, 1.01, 3.29], [9.22, 10.29, 9.52], [9.3, 0.44, 7.08], [0.83, 1.58, 10.04], [8.2, 9.09, 5.91], [6.8, 3.23, 2.92], [5.7, 8.41, 4.56], [1.78, 2.2, 2.17], [4.82, 6.4, 2.61], [5.98, 9.52, 7.03], [3.85, 9.66, 8.9], [6.1, 1.19, 0.97], [4.41, 3.97, 2.04], [6.74, 10.54, 9.09], [1.15, 9.23, 8.78], [5.05, 2.37, 9.05], [0.3, 7.6, 0.94], [1.48, 10.2, 6.26], [8.7, 0.68, 1.67], [8.4, 8.18, 8.41], [8.42, 4.75, 1.53]], "Ti": [[7.36, 6.9, 9.68], [4.22, 7.46, 3.89], [7.15, 9.62, 4.07], [3.4, 4.75, 5.52], [7.48, 5.01, 6.55], [3.08, 2.56, 3.46], [0.99, 3.45, 0.59], [3.02, 5.3, 1.66], [1.06, 5.58, 4.03], [2.37, 2.02, 6.82], [7.88, 9.84, 7.75]], "Zr": [[4.68, 10.2, 1.65], [0.03, 0.97, 2.34], [1.61, 8.6, 2.12], [5.18, 7.73, 6.69], [2.98, 10.37, 4.77], [6.4, 5.1, 2.2], [7.5, 10.16, 0.39], [9.15, 6.58, 1.71], [4.23, 7.84, 9.82], [8.83, 7.25, 5.0], [1.7, 8.1, 7.05], [10.12, 8.34, 9.72], [4.95, 0.54, 8.01], [4.61, 2.69, 0.4], [6.16, 2.41, 5.31], [6.87, 3.18, 8.7], [2.18, 0.02, 9.96], [9.85, 5.27, 8.42], [7.95, 2.65, 1.36], [9.73, 2.91, 5.57], [9.91, 1.71, 8.76], [10.13, 10.05, 5.38]]}}, "density": {"method": "The volume that VASP's r²SCAN+rVV10 gave after the learned potential's quench.", "known_error": "It was 4% from the measured density (root mean square) in 45 oxide glasses and dense films.", "g_per_cm3": 5.03}, "thermal_conductivity": {"method": "Calculated by the harmonic theory of Allen and Feldman, in r²SCAN+rVV10 without spin, by our plane-wave PAW DFT code. That relaxed the cell's atoms again at its volume, to 0.003 eV/Å, and found its force constants by perturbation theory, at 500 eV and Γ. They were interpolated to 4×4×4 wavevectors, with the long-ranged forces of the Born charges. A mode's diffusivity sums its couplings to the others by the heat flux, and we gave that sum's delta function a Gaussian's standard deviation of 1.2 meV, which is four spacings of the lower half of the modes. The modes have Bose–Einstein statistics, and the structure is frozen at every temperature. Anharmonicity, the long free paths of sound waves, any electrons' heat and a film's interfaces are left out.", "known_error": "It usually reads low, and it failed its check on films. For about 55 bulk oxide glasses at room temperature, it gave a median 0.8 of the measured value, and 0.65 to 1.1 for eight in ten. About a quarter of those were measured as diffusivities, which we multiplied by our own heat capacities. For 19 oxide and nitride films the median was 0.8 too, but that range was 0.5 to 1.6, and it predicted the changes between one laboratory's films no better than assuming none. In–Zn and In–Ga–Zn oxides read 0.45 to 0.75, and no oxide of Hf or Zr could be checked. Other temperatures are nearly unchecked, and the cold values can be much lower still, as Si₃N₄'s was at 100 K.", "at_300_k_w_per_m_k": 1.08, "along_x_y_and_z_at_300_k_w_per_m_k": [1.14, 1.06, 1.04], "by_temperature_w_per_m_k": {"100 K": 0.494, "150 K": 0.72, "200 K": 0.883, "250 K": 0.999, "300 K": 1.08, "400 K": 1.18, "500 K": 1.24, "600 K": 1.27}}, "dielectric_response": {"method": "Perturbation theory in r²SCAN+rVV10 by our DFT code, on a shifted 2×2×2 mesh, with the ions' part from the harmonic modes at Γ. One soft mode can dominate that part in a cell.", "known_error": "These weren't themselves checked against measurements. In 356 oxide cells both constants were a median 2% above those of a method in VASP, whose static constant erred by about 25% against measured oxides. That one was 1.6 to 1.8 times too high for five of nine films with much La or Zr, and only 0.4 to 0.6 of the four highest measured constants, those of Nb₂O₅, SrTa₂O₆, LaLuO₃ and a bismuth borate.", "electronic_dielectric_constant": 5.0, "static_dielectric_constant": 28.5, "mean_born_charges_e": {"O": -2.6, "Ti": 4.96, "Zr": 5.31}}, "run_times": ["r²SCAN+rVV10 relaxation, perturbation theory with a field and Allen–Feldman sums in our DFT code (99 atoms): 504 s on 16 vCPUs (AMD EPYC)."]}